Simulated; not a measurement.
{"formula": "Ta4Nb5Pd", "space_group": "P4/mmm", "property": "relaxed structure and formation energy", "method": {"name": "r²SCAN", "program": "dft", "known_error": "On alloys and other crystals with few anions or none in our tests, it missed measured formation enthalpies by 0.05 eV per atom and volumes by 1.5% on average. Its competing phases and elements may have used any of our builds. Put on one zero, their energies agreed within 0.13 meV per atom in nine of ten, but about one magnetic run in fifty ended in another state."}, "notes": ["A learned potential took the relaxation's first steps, and DFT finished it. No distortion of lower symmetry was looked for, except any that an order of spins or orbitals brings, so the crystal may be unstable against one.", "The values with spin–orbit coupling rest on a further run, with no atom moved. All the others leave it out.", "The hull is built from a list of measured and predicted phases of these elements, in the same method. Most of those were relaxed by a learned potential and then loosely by DFT, which in a few left the potential's cell as it was.", "In our tests the cohesive energies of 22 transition metals missed by 0.4 eV per atom on average, and a compound carries its elements' errors in proportion.", "The states at the Fermi level are averaged over about 0.1 eV.", "A label such as Ta1 counts that element's sites, in the structure's order.", "The formation energy is relative to bcc Ta, bcc Nb and fcc Pd (ferromagnetic in r²SCAN, unlike the real metal; the moments lower that metal by about 10 meV per Pd atom).", "Our list of phases has no other structure of this formula, so none was compared."], "structure": {"cell": {"a": 3.301, "c": 16.28}, "sites": [["Ta", "2g", 0, 0, 0.1005], ["Ta", "2g", 0, 0, 0.304], ["Nb", "1c", 0.5, 0.5, 0], ["Nb", "2h", 0.5, 0.5, 0.2049], ["Nb", "2h", 0.5, 0.5, 0.4012], ["Pd", "1b", 0, 0, 0.5]], "relaxed_in": "r²SCAN", "before_relaxation": {"source": "a calculated one from the Alexandria database", "space_group": "P4/mmm", "cell": {"a": 3.317, "c": 16.356}, "sites": [["Ta", "2g", 0, 0, 0.1002], ["Ta", "2g", 0, 0, 0.3036], ["Nb", "1c", 0.5, 0.5, 0], ["Nb", "2h", 0.5, 0.5, 0.2045], ["Nb", "2h", 0.5, 0.5, 0.4007], ["Pd", "1b", 0, 0, 0.5]]}}, "values": {"formation_energy_eV_per_atom": -0.046, "energy_above_hull_meV_per_atom": 53, "cohesive_energy_eV_per_atom": 6.85, "band_gap_eV": 0.0, "states_at_fermi_level_per_eV_per_atom": 1.07, "unenhanced_sommerfeld_coefficient_mJ_per_K2_per_mol_of_atoms": 2.53, "density_g_per_cm3": 12.12, "volume_Å3_per_atom": 17.74, "magnetic_order": "none", "formation_energy_with_spin_orbit_eV_per_atom": -0.047, "band_gap_with_spin_orbit_eV": 0.0, "states_at_fermi_level_with_spin_orbit_per_eV_per_atom": 1.09, "dimensions_of_bonding": 3, "is_polar": false, "nearest_neighbours_Å": {"Ta–Nb": 2.82, "Nb–Pd": 2.83}, "neighbours": {"Ta1": "8 Nb (4 at 2.85 and 4 at 2.89 Å) and 6 Ta (1 at 3.27, 4 at 3.30 and 1 at 3.31 Å)", "Ta2": "8 Nb (4 at 2.82 and 4 at 2.84 Å), 1 Pd at 3.19 Å and 5 Ta (4 at 3.30 and 1 at 3.31 Å)", "Nb1": "8 Ta at 2.85 Å and 6 Nb (4 at 3.30 and 2 at 3.34 Å)", "Nb2": "8 Ta (4 at 2.84 and 4 at 2.89 Å) and 6 Nb (1 at 3.20, 4 at 3.30 and 1 at 3.34 Å)", "Nb3": "4 Ta at 2.82 Å, 4 Pd at 2.83 Å and 6 Nb (1 at 3.20, 1 at 3.22 and 4 at 3.30 Å)", "Pd": "8 Nb at 2.83 Å, 2 Ta at 3.19 Å and 4 Pd at 3.30 Å"}, "lowest_mixture_of_other_formulas": [{"formula": "Ta4Nb4Pd", "space_group": "I4/mmm", "share_of_atoms": 0.818, "formation_energy_eV_per_atom": -0.109, "structure_is_by_analogy": true}, {"formula": "Nb15Pd", "space_group": "Pm-3m", "share_of_atoms": 0.145, "formation_energy_eV_per_atom": -0.062, "structure_is_from": "our own calculations"}, {"formula": "Ta", "space_group": "P-42_1m", "share_of_atoms": 0.036, "formation_energy_eV_per_atom": -0.01, "lies_below_the_elements_reference": true, "structure_is_from": "the Materials Project"}], "energy_above_that_mixture_meV_per_atom": 53}, "notes_on_the_results": {"notes": ["No lower state came from starting with parallel or opposed spins."]}, "run_times": {"relaxation_and_ground_state": ["The learned potential PET-MAD, first guess at the structure, which DFT may not use (10 atoms): 14 s on 4 vCPUs (AMD EPYC).", "r²SCAN single point, 19 runs (10 atoms): from 10 s (50 k-points, spin-polarised) to 31 s (256 k-points, spin-polarised, light settings) on 4 vCPUs (AMD EPYC), summing to 6.0 min.", "r²SCAN single point, 2 runs (20 atoms, 128 k-points, spin-polarised, light settings): 18 to 19 s each on 16 vCPUs (AMD EPYC).", "r²SCAN relaxation, 2 runs (10 atoms): 11 s (256 k-points, 5 steps) and 13 s (484 k-points, 4 steps) on 16 vCPUs (AMD EPYC).", "r²SCAN single point with band energies (10 atoms, 288 k-points, bands at 141 k-points): 12 s on 16 vCPUs (AMD EPYC).", "r²SCAN single point with density of states (10 atoms, 98 k-points, 784-point k-mesh for the density of states): 19 s on 4 vCPUs (AMD EPYC).", "r²SCAN+SOC single point with density of states (10 atoms, 98 k-points, 784-point k-mesh for the density of states): 17 s on 16 vCPUs (AMD EPYC).", "Together these used 50 vCPU-minutes."]}}